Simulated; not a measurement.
{"formula": "La3RhSn5", "space_group": "P-62m", "property": "Mössbauer parameters", "of": {"nucleus": "119Sn"}, "method": {"name": "r²SCAN", "program": "dft", "known_error": "In our tests its isomer shifts missed 27 measured ones by 0.12 mm/s on average, and its splittings were typically a quarter off, and too large for tin(II)."}, "notes": ["The parameters are for atoms at rest. Velocities are for the γ ray of 23.87 keV. The splitting has the sign of eQVzz, for the excited level's tabulated quadrupole moment Q of −132 mb (Stone, IAEA, INDC(NDS)-0833, 2021). A site's number counts its element's sites in the structure's order.", "The isomer shift is against CaSnO₃ or SnO₂, from the density at the nucleus by a straight line that is fitted to the measured shifts of 27 sites. How well it ranks similar crystals hasn't been tested.", "Spin–orbit coupling is left out, which can move the gradients at and beside Sn. In our tests it moved some heavy elements' by next to nothing, and Bi's in Bi₂Se₃ by over half."], "values": {"sites": {"Sn1": {"isomer_shift_mm_per_s": 2.19, "quadrupole_splitting_mm_per_s": 2.02, "Vzz_1e21_V_per_m2": -24.4, "asymmetry": 0, "Vzz_axis": "along c"}, "Sn2": {"isomer_shift_mm_per_s": 2.16, "quadrupole_splitting_mm_per_s": 1.26, "Vzz_1e21_V_per_m2": -14.0, "asymmetry": 0.75, "Vzz_axis": "along c"}}, "mean_isomer_shift_mm_per_s": 2.17}, "structure": {"cell": {"a": 7.927, "c": 4.55}, "sites": [["La", "3f", 0.3825, 0, 0], ["Rh", "1a", 0, 0, 0], ["Sn", "2d", "1/3", "2/3", 0.5], ["Sn", "3g", 0.7719, 0, 0.5]], "relaxed_in": "r²SCAN", "starting_structure": "a calculated one from the Alexandria database"}, "ground_state": {"method": "r²SCAN", "program": "dft", "energy_above_hull_meV_per_atom": 70, "magnetic_order": "none"}, "notes_on_the_results": {"notes": ["By Löwdin's projections, Sn1's valence shell holds 1.42 s and 2.85 p electrons, of which the p orbital along the axis of Vzz holds 1.14 electrons, and the two across it 0.86 each on average; Sn2's valence shell holds 1.45 s and 2.65 p electrons, of which the p orbital along the axis of Vzz holds 1.02 electrons, and the two across it 0.81 each on average. These counts move charge from anions to cations, so they compare only between sites with like neighbours, and to about 0.03 electron. In our tests such counts followed large changes of a gradient, but not always those of about 10%. In a few test crystals an s electron was worth about +3.6 mm/s of shift, and a p electron −0.4."]}, "run_times": {"this_property": ["r²SCAN single point with electric field gradients (9 atoms, 2,178 k-points): 28 s on 16 vCPUs (AMD EPYC).", "r²SCAN single point with electric field gradients (9 atoms, 896 k-points): 53 s on 4 vCPUs (AMD EPYC).", "r²SCAN single point (9 atoms, 539 k-points): 47 s on 4 vCPUs (AMD EPYC).", "Together these used 14 vCPU-minutes."]}}